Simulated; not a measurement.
{"material": "AlN with La on 25% of the cation sites, with the dopants in quasi-random arrangement 2, stress-free", "wanted": "its permittivity, stiffness and piezoelectric constants", "series": ["AlN with 12 La on cation sites, in a cell of 48 formula units, stress-free: the dopants' arrangement changes", "AlN with 12 X on cation sites, in a cell of 48 formula units, with the dopants in quasi-random arrangement 2, stress-free: the element X changes", "AlN with n La on cation sites, in a cell of 48 formula units, with the dopants in quasi-random arrangement 2, stress-free: the number n changes"], "method": "Plane-wave PAW DFT in our DFT code, at 0 K, in a neutral periodic cell of 48 formula units, Al36La12N48, with a smooth cutoff centred at 570 eV (510 in HSE06). Structures were searched with the learned potential PET-MAD, and relaxed on the forces of r²SCAN+rVV10. The cations are in one fixed quasi-random arrangement. The cell's a and c are relaxed, and it keeps its hexagonal shape. Values in r²SCAN, PBEsol, LDA and HSE06 are each relaxed again in that functional, on its own lattice. Gaps are between the last filled and the first empty level on four k-points that include Γ, after a search for lower electronic states. Optical permittivities and Born charges are by perturbation theory, on k-points that our DFT code refines. The ions' harmonic response, the stiffness and the Berry phases are by finite differences on the k-point (¼, ¼, ¼), and in HSE06 on those four points.", "definitions": "Permittivities are relative and at fixed strain, stiffnesses are at fixed field, and piezoelectric constants are the proper ones. All are those of one domain, with no part from moving walls, hopping defects or a change of phase. Axis 3 is c, from a cation to the anion that it bonds along c, and the tensors are averaged about it. d33f = e33/C33 and e31f = e31 − e33·C13/C33 are a clamped film's, kt² = e33²/(e33² + ε₀·ε33·C33), and the sound speed is the longitudinal one at open circuit. The effective polar frequency is that at which one vibration with all the Born charges' strength would give the ions' part of the permittivity. The shifts are means along axis 3, for a field or a strain along it, and linearity is tested only there. Coordinations are Hoppe's effective ones.", "known_errors": ["Mean errors of r²SCAN+rVV10 against measurements at room temperature, with marks that were set beforehand: undoped wurtzites' stiffness, 5% on 15 values (mark 10%); undoped wurtzites' piezoelectric constants, 17% on 6 values (mark 20%); undoped wurtzites' static permittivity, 8% on 5 values (mark 15%); AlScN's stiffness, 5% on 14 values (mark 10%) and 8% on 6 changes with doping (mark 50%); AlScN's piezoelectric constants e, 10% on 11 values (mark 20%) and 22% on 2 changes with doping (mark 50%); AlScN's piezoelectric constants d, 13% on 7 values (mark 30%); d33 in wurtzite alloys other than AlScN, 57% on 4 values (mark 30%), which misses; their gain in d33, 37% on 6 changes with doping (mark 50%); AlN alloys' coupling, 36% on 7 values (mark 30%) and 65% on 2 changes with doping (mark 50%), which misses; AlN alloys' sound speed, 6% on 5 values (mark 7%) and 20% on 3 changes with doping (mark 50%); AlN alloys' static permittivity, 19% on 8 values (mark 20%); wurtzites' optical permittivity, 12% on 11 values (mark 10%) and 37% on 5 changes with doping (mark 50%), which misses.", "For AlN and its alloys alone, the sizes were off by these amounts: static permittivity −35 to +15% (9 values); constants e −13 to +24% (14 values); constants d −22 to +28% (9 values); coupling −4 to +94% (7 values); stiffness −16 to +14% (19 values); optical permittivity −6 to −3% (3 values).", "Most alloys' measured values are films' or resonators', and laboratories differ by up to about half, so that error may not all be the method's. Strained films, GaN's piezoelectric constants and hosts other than AlN, GaN and ZnO weren't checked against measurements.", "Against denser k-meshes, in three alloys, the semilocal permittivities, stiffnesses and e33 moved by 0.2% at most, and the shears' e by under 2%.", "In 8 polar cells VASP, along our DFT code's patterns of shifts, differed on average by 12.6% in the ions' part of ε33, 1.2% in e33 and 0.3% in C33.", "In 12 nitride alloys, the standard deviation between two or three quasi-random arrangements was 0 to 8% in e33, 1 to 12% in d33f and 0 to 5% in ε33."], "doubts": ["Some of these results are doubtful; see the notes after them."], "phases": {"wurtzite": {"static_permittivity_33": {"r²SCAN+rVV10": 15.6, "r²SCAN": 15.93, "PBEsol": 16.37, "LDA": 15.92, "HSE06": 15.5}, "static_permittivity_11": {"r²SCAN+rVV10": 14.05, "r²SCAN": 13.7, "PBEsol": 14.23, "LDA": 14.01, "HSE06": 13.21}, "optical_permittivity_33": {"r²SCAN+rVV10": 5.57, "r²SCAN": 5.53, "PBEsol": 6.19, "LDA": 6.13, "HSE06": 5.25}, "optical_permittivity_11": {"r²SCAN+rVV10": 5.55, "r²SCAN": 5.5, "PBEsol": 6.12, "LDA": 6.07, "HSE06": 5.21}, "e33_C_per_m2": {"r²SCAN+rVV10": 1.03, "r²SCAN": 0.85, "PBEsol": 1.2, "LDA": 1.29, "HSE06": 0.91}, "e31_C_per_m2": {"r²SCAN+rVV10": -0.2, "r²SCAN": -0.36, "PBEsol": -0.53, "LDA": -0.57, "HSE06": -0.37}, "e15_C_per_m2": {"r²SCAN+rVV10": -0.38, "r²SCAN": -0.43, "PBEsol": -0.51, "LDA": -0.56, "HSE06": -0.4}, "d33_pm_per_V": {"r²SCAN+rVV10": 6.5, "r²SCAN": 5.7, "PBEsol": 8.4, "LDA": 8.5, "HSE06": 6.1}, "d31_pm_per_V": {"r²SCAN+rVV10": -3.0, "r²SCAN": -2.8, "PBEsol": -4.2, "LDA": -4.2, "HSE06": -3.0}, "d15_pm_per_V": {"r²SCAN+rVV10": -6.2, "r²SCAN": -6.6, "PBEsol": -8.5, "LDA": -9.0, "HSE06": -6.1}, "d33f_pm_per_V": {"r²SCAN+rVV10": 4.07, "r²SCAN": 3.49, "PBEsol": 4.98, "LDA": 5.05, "HSE06": 3.71}, "e31f_C_per_m2": {"r²SCAN+rVV10": -0.61, "r²SCAN": -0.69, "PBEsol": -1.02, "LDA": -1.09, "HSE06": -0.73}, "thickness_coupling_kt2_percent": {"r²SCAN+rVV10": 2.9, "r²SCAN": 2.1, "PBEsol": 4.0, "LDA": 4.4, "HSE06": 2.4}, "C33_GPa": {"r²SCAN+rVV10": 253, "r²SCAN": 244, "PBEsol": 241, "LDA": 255, "HSE06": 245}, "C11_GPa": {"r²SCAN+rVV10": 192, "r²SCAN": 218, "PBEsol": 216, "LDA": 228, "HSE06": 219}, "C12_GPa": {"r²SCAN+rVV10": 90, "r²SCAN": 105, "PBEsol": 109, "LDA": 117, "HSE06": 104}, "C13_GPa": {"r²SCAN+rVV10": 101, "r²SCAN": 96, "PBEsol": 98, "LDA": 104, "HSE06": 98}, "C44_GPa": {"r²SCAN+rVV10": 61, "r²SCAN": 64, "PBEsol": 60, "LDA": 61, "HSE06": 66}, "sound_speed_along_c_km_per_s": {"r²SCAN+rVV10": 7.61, "r²SCAN": 7.47, "PBEsol": 7.46, "LDA": 7.6, "HSE06": 7.48}, "gap_eV": {"r²SCAN+rVV10": 2.26, "r²SCAN": 2.3, "PBEsol": 1.79, "LDA": 1.83, "HSE06": 3.08}, "lattice_constants_A": {"r²SCAN+rVV10": [3.351, 5.239], "r²SCAN": [3.36, 5.247], "PBEsol": [3.347, 5.236], "LDA": [3.319, 5.197], "HSE06": [3.356, 5.232]}, "what_explains_them_in_r²SCAN+rVV10": {"c_over_a": 1.563, "mean_u": 0.3862, "least_and_most_buckling_of_a_column_A": [0.14, 0.78], "volume_per_cation_site_A3": 25.47, "density_g_per_cm3": 4.496, "by_element": {"Al": {"coordination": 3.8, "bond_A": 1.916, "bader_charge_e": 2.47, "born_charge_11_33_e": [2.65, 2.71], "shift_against_N_pm_per_MV_per_cm": 0.41, "shift_against_N_pm_per_percent_of_strain": 0.39}, "La": {"coordination": 4.2, "bond_A": 2.373, "bader_charge_e": 1.82, "born_charge_11_33_e": [3.83, 3.92], "shift_against_N_pm_per_MV_per_cm": 0.52, "shift_against_N_pm_per_percent_of_strain": 2.16}, "N": {"coordination": 3.1, "bond_A": 1.93, "bader_charge_e": -2.31, "born_charge_11_33_e": [-2.94, -3.01]}}, "largest_shear_stress_that_the_held_shape_leaves_GPa": 3.5, "effective_polar_frequency_11_33_per_cm": [439, 414], "ions'_part_of_the_permittivity_33": {"linear": 10.02, "between fields of ±1 MV/cm": 10.03}, "with_the_ions_clamped": {"e33_C_per_m2": -0.67, "C33_GPa": 362}, "ions'_part_of_e33_C_per_m2": {"linear": 1.7, "between strains of ±0.5%": 1.65}}}}, "changes": {"from": "AlN with La on 25% of the cation sites, stress-free", "the wurtzite phase's static permittivity along c": {"r²SCAN+rVV10": 0.34, "r²SCAN": 0.55, "PBEsol": 0.07, "LDA": -0.08, "HSE06": 0.62, "methods_agree_on_the_sign": "no"}, "the wurtzite phase's e33, in C/m²": {"r²SCAN+rVV10": -0.08, "r²SCAN": -0.21, "PBEsol": -0.05, "LDA": 0.0, "HSE06": -0.21, "methods_agree_on_the_sign": "too close to tell"}, "the wurtzite phase's d33 with its plane clamped, in pm/V": {"r²SCAN+rVV10": 0.06, "r²SCAN": -0.4, "PBEsol": 0.12, "LDA": 0.26, "HSE06": -0.38, "methods_agree_on_the_sign": "no"}, "the wurtzite phase's thickness coupling kt², in %": {"r²SCAN+rVV10": -0.3, "r²SCAN": -0.9, "PBEsol": 0.0, "LDA": 0.2, "HSE06": -0.9, "methods_agree_on_the_sign": "no"}, "the wurtzite phase's C33, in GPa": {"r²SCAN+rVV10": -23, "r²SCAN": -29, "PBEsol": -15, "LDA": -15, "HSE06": -28, "methods_agree_on_the_sign": "yes"}}, "r²SCAN+rVV10_structure_of_the_wurtzite_phase": {"cell_A": [[10.053, 0.0, 0.0], [0.0, 11.608, 0.0], [0.0, 0.0, 10.478]], "fractional_positions": {"Al": "0.9972 0.0033 0.9932; 0.1473 0.2539 0.9955; 0.0171 0.1686 0.2457; 0.1569 0.4225 0.2697; 0.9934 0.9962 0.5056; 0.1537 0.2613 0.5018; 0.0114 0.1662 0.7459; 0.1409 0.4127 0.7356; 0.1534 0.7634 0.9931; 0.0182 0.6618 0.2615; 0.1631 0.9215 0.2566; 0.9894 0.5021 0.4926; 0.1520 0.7503 0.5014; 0.0132 0.6770 0.7428; 0.1512 0.9216 0.7543; 0.3291 0.1822 0.2616; 0.4618 0.2808 0.5168; 0.3061 0.1866 0.7580; 0.4878 0.4263 0.7314; 0.2995 0.6788 0.2611; 0.4935 0.9337 0.2688; 0.3035 0.5093 0.5165; 0.3138 0.6734 0.7446; 0.6757 0.9945 0.0111; 0.8428 0.2305 0.0011; 0.6643 0.1597 0.2676; 0.8477 0.3924 0.2582; 0.6866 0.9986 0.5023; 0.8540 0.2413 0.4915; 0.8426 0.3997 0.7399; 0.6811 0.4871 0.9872; 0.8571 0.7479 0.9951; 0.7552 0.6146 0.2601; 0.6838 0.4736 0.5035; 0.8581 0.7503 0.5040; 0.8512 0.9165 0.7441", "La": "0.9622 0.5059 0.0081; 0.3171 0.0089 0.0070; 0.5227 0.2592 0.9952; 0.4922 0.4357 0.2598; 0.3151 0.0178 0.4984; 0.3011 0.5024 0.9759; 0.5142 0.7305 0.0229; 0.5125 0.7308 0.4632; 0.4969 0.9118 0.7415; 0.6765 0.1803 0.7297; 0.8472 0.9129 0.2396; 0.6889 0.6435 0.7391", "N": "0.0389 0.0200 0.1714; 0.1679 0.2651 0.1895; 0.0127 0.1586 0.4328; 0.1530 0.4200 0.4553; 0.0023 0.0062 0.6892; 0.1567 0.2543 0.6815; 0.0017 0.1599 0.9344; 0.1222 0.3935 0.9115; 0.9955 0.4962 0.2372; 0.1539 0.7620 0.1867; 0.0032 0.6651 0.4431; 0.1290 0.9020 0.4322; 0.9851 0.5089 0.6861; 0.1665 0.7623 0.6820; 0.0111 0.6862 0.9220; 0.1324 0.9120 0.9303; 0.3253 0.0135 0.2464; 0.5029 0.2371 0.2202; 0.3202 0.2145 0.4361; 0.4876 0.4390 0.4810; 0.2980 0.0242 0.7329; 0.4564 0.2667 0.6927; 0.3106 0.2022 0.9362; 0.5179 0.4584 0.9127; 0.2905 0.5228 0.2056; 0.4572 0.7699 0.2378; 0.2917 0.6574 0.4416; 0.5249 0.9364 0.4494; 0.3048 0.5051 0.7016; 0.4811 0.7173 0.6930; 0.3061 0.6984 0.9238; 0.5251 0.9180 0.9601; 0.6446 0.0086 0.1947; 0.8465 0.2390 0.1916; 0.6918 0.1607 0.4510; 0.8367 0.3979 0.4375; 0.7004 0.9864 0.6806; 0.8786 0.2554 0.6693; 0.7004 0.1404 0.9533; 0.7997 0.3741 0.9191; 0.7102 0.4812 0.1721; 0.8626 0.7156 0.1782; 0.7229 0.6286 0.4356; 0.8385 0.9101 0.4590; 0.6737 0.4470 0.6759; 0.8698 0.7641 0.6818; 0.7286 0.6387 0.9549; 0.8372 0.9101 0.9589"}}, "notes_on_the_results": {"doubts": ["The wurtzite phase's softest strain has a modulus of 17 GPa in r²SCAN+rVV10, 44 GPa in r²SCAN, 48 GPa in PBEsol, 51 GPa in LDA and 44 GPa in HSE06, so the constants d that involve it are uncertain."]}, "run_times": ["one phase's search with PET-MAD, and its r²SCAN+rVV10 relaxations in our DFT code, 2 runs (96 atoms): 791 to 1,014 s each on 8 vCPUs (Intel Xeon).", "r²SCAN+rVV10 relaxations and responses to fields and strains, for 1 phase, in our DFT code (96 atoms): 738 s on 16 vCPUs (AMD EPYC).", "the phases relaxed again in r²SCAN, in our DFT code, with steps from PET-MAD (96 atoms): 55 s on 8 vCPUs (AMD EPYC).", "r²SCAN relaxations and responses to fields and strains, for 1 phase, in our DFT code (96 atoms): 534 s on 16 vCPUs (AMD EPYC).", "the phases relaxed again in PBEsol, in our DFT code, with steps from PET-MAD (96 atoms): 57 s on 8 vCPUs (AMD EPYC).", "PBEsol relaxations and responses to fields and strains, for 1 phase, in our DFT code (96 atoms): 1,993 s on 16 vCPUs (Intel Xeon).", "the phases relaxed again in LDA, in our DFT code, with steps from PET-MAD (96 atoms): 53 s on 8 vCPUs (AMD EPYC).", "LDA relaxations and responses to fields and strains, for 1 phase, in our DFT code (96 atoms): 397 s on 16 vCPUs (AMD EPYC).", "HSE06 relaxations and responses to fields and strains, for 1 phase, in our DFT code (96 atoms): 167 s on one H100."]}